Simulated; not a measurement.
{"formula": "ZrTaC", "space_group": "C2/m", "property": "plasma frequency and Fermi velocity", "method": {"name": "r²SCAN", "program": "The DFT code and BoltzTraP2 26.3.1", "known_error": "In our tests on 28 metals, its plasma frequencies missed the measured ones by 13% in the median and were mostly too high, most of all in the magnets Fe and FeSn, at 1.7 and 2.6 times the measured."}, "notes": ["BoltzTraP2 interpolated the bands from 1690 irreducible k-points. The sums over the Fermi surface are at 300 K, without spin–orbit coupling. The plasma frequency is Drude's, unscreened. All electrons are taken to have one mean free path λ, which isn't calculated. Correlations that make electrons heavier are left out."], "values": {"plasma_frequency_eV": 3.33, "rms_fermi_velocity_1e5_m_per_s": 3.32, "resistivity_times_mean_free_path_1e-16_ohm_m2": 16.6, "lowest_plasma_frequency_eV": 2.97, "highest_plasma_frequency_eV": 3.66, "resistivity_times_mean_free_path_along_best_axis_1e-16_ohm_m2": 13.8, "resistivity_times_mean_free_path_along_worst_axis_1e-16_ohm_m2": 20.5}, "structure": {"cell": {"a": 11.836, "b": 3.202, "c": 5.602, "beta": 119.68}, "sites": [["Zr", "4i", 0.121, 0, 0.288], ["Ta", "4i", 0.3681, 0, 0.2097], ["C", "4i", 0.2473, 0, 0.7614]], "relaxed_in": "r²SCAN", "starting_structure": "a calculated one from the Alexandria database"}, "ground_state": {"method": "r²SCAN", "program": "dft", "energy_above_hull_meV_per_atom": 69, "magnetic_order": "none"}, "notes_on_the_results": {"notes": ["The plasma frequency is 3.66 eV at 9° from the normal to the bc plane, 3.31 along b and 2.97 at 9° from c, with a root mean square of 3.33. On their own k-mesh, these sums have 0.59 states per eV and atom at the Fermi level.", "The resistivity times λ is 13.8 × 10⁻¹⁶ Ω m² at 12° from the normal to the bc plane, 16.9 along b and 20.5 at 12° from c, with a harmonic mean of 16.6.", "The remaining notes are on the crystal's structure and ground state.", "Spin–orbit coupling takes the ground state's density of states at the Fermi level from 0.58 to 0.46 per eV per atom."]}, "run_times": {"this_property": ["r²SCAN single point with band energies, 5 runs (6 atoms, 480 k-points): from 7 s (bands at 262 k-points) to 16 s (bands at 1,690 k-points) on 16 vCPUs (AMD EPYC), summing to 51 s.", "BoltzTraP2, band interpolation and Boltzmann transport, 3 runs (6 atoms, 4 bands): from 3 s (262 irreducible k-points) to 10 s (1,690 irreducible k-points) on 4 vCPUs (Intel Xeon), summing to 16 s.", "Together these used 15 vCPU-minutes."]}}